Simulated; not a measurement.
{"material": "amorphous Al₇₆B₁₅Si₉ oxide", "family": "silicate glasses and oxynitrides", "design": {"base": "Al", "second": "Si", "second_percent": 9, "third": "B", "third_percent": 15, "fourth": null, "fourth_percent": 0, "nitrogen": 0}, "nominal_atomic_percent": {"Al": 29.86, "B": 5.89, "O": 60.71, "Si": 3.54}, "method": "The learned potential PET-MAD-S 1.6 cooled 6 melts of about 100 atoms (starting temperature 3200 to 3700 K) at 87 to 100 K/ps, with its pressure corrected to DFT's, to 45% of their starting temperature, and then to 300 K in a few ps. r²SCAN+rVV10 then relaxed each glass's atoms and volume at 0 K. Springs kept the hot anions from pairing. So fast a quench leaves more disorder than a real glass has, and the composition may really crystallise or unmix. VASP then calculated the cells in r²SCAN+rVV10 at one k-point, without spin. A cell counts as relaxed if no force is over 0.15 eV/Å. A learned potential proposes how the ions follow a strain or a field, and directions in which it slides are pinned. That can leave one cell's modulus a fifth too high. The moduli are Voigt's averages, an upper bound. Neighbours are counted within 1.32 times the cation's usual distance to its three nearest anions, and their means are over the cations. The mean bond length averages each kind of bond's median. The formation energy is from the elements' crystals and molecules, whose runs had their own cutoff and k-meshes, with no correction. The electrons' responses are plain r²SCAN's. The spectrum is of independent electrons on a finer mesh, with the empty bands raised by HSE06's shift. Tauc's line is fitted where α is 30,000 to 200,000 per cm, and no gap is given where it ends well below the cells' lowest transitions. The index is at 633 nm, from ε∞ in a finite field, with that spectrum's dispersion.", "check_against_measurements": {"summary": "Against measurements on dense films and bulk glasses of oxides and oxynitrides, this method's mean error, and its root-mean-square error in a change, were: density 1% low and 5% (45 cases); Young's modulus 18% low and 21% (29 cases); index 1% high and 3% (34 cases); dielectric constant κ 3% low and 37% (76 cases); Tauc gap 13% low and 23% (31 cases, and 1 with no value). Over amorphous materials of all sorts, they were 1% high and 2% for 50 bond lengths, and 1% high and 13% for 53 coordination numbers. No formation energy or thermal conductivity was compared.", "properties": {"density": {"bar": "met", "least_change_taken_as_resolved": "12%"}, "Young's modulus": {"bar": "missed, with an error in a change of 21% (23% among films), against a bar of 11% and 64% for predicting no change", "least_change_taken_as_resolved": "26%"}, "refractive index": {"bar": "missed, with an error in a change of 4.1% among films, against a bar of 3.5% and 19% for predicting no change", "least_change_taken_as_resolved": "7%"}, "dielectric constant κ": {"bar": "missed, with an error in a change of 37% (45% among films), against a bar of 15% and 90% for predicting no change", "least_change_taken_as_resolved": "45%"}, "Tauc gap": {"bar": "missed, with an error in a change of 23%, against a bar of 9% and 39% for predicting no change", "least_change_taken_as_resolved": "26%"}, "mean bond length": {"bar": "missed, with an error in a change of 2.7% among films, against a bar of 2% and 22% for predicting no change", "least_change_taken_as_resolved": "4%"}, "mean coordination number": {"bar": "missed, with an error in a change of 13% (15% among films), against a bar of 10% and 69% for predicting no change", "least_change_taken_as_resolved": "17%"}}}, "density_g_per_cm3": {"mean": 2.894, "standard_error": 0.042, "cells": 6}, "youngs_modulus_gpa": {"mean": 123.399, "standard_error": 6.955, "cells": 6}, "refractive_index": {"mean": 1.632, "standard_error": 0.008, "cells": 4}, "static_dielectric_constant": {"mean": 7.636, "standard_error": 0.277, "cells": 4}, "tauc_gap_ev": {"mean": 5.993, "standard_error": 0.061, "cells": 4}, "mean_coordination": {"mean": 4.278, "standard_error": 0.048, "cells": 6}, "mean_bond_length_angstrom": {"mean": 1.747, "standard_error": 0.003, "cells": 6}, "formation_energy_ev_per_atom": {"mean": -3.074, "standard_error": 0.005, "cells": 6}, "reuss_lower_bound_on_youngs_modulus_gpa": 103.237, "neighbours": {"Al": {"O": {"number": 4.55, "median_distance_angstrom": 1.809}}, "B": {"O": {"number": 3.056, "median_distance_angstrom": 1.382}}, "O": {"Al": {"number": 2.238, "median_distance_angstrom": 1.809}, "B": {"number": 0.301, "median_distance_angstrom": 1.382}, "Si": {"number": 0.232, "median_distance_angstrom": 1.625}}, "Si": {"O": {"number": 4.048, "median_distance_angstrom": 1.625}}}, "spectrum": {"note": "Near and below the gap it includes the defect states that so fast a quench leaves.", "photon_energy_ev": [5.0, 5.5, 6.0, 6.5, 7.0, 7.5, 8.0, 8.5, 9.0], "epsilon_2": [0.0, 0.002, 0.016, 0.056, 0.157, 0.343, 0.486, 0.709, 0.99]}, "notes_on_the_results": {"remarks": ["HSE06's highest filled and lowest empty levels at Γ, which may be a defect's, lie 5.38, 5.75, 5.76, 5.54 eV apart in the cells. It puts the six levels on each side of the gap 1.15 eV further apart, on average, than r²SCAN does.", "Tauc's line is fitted to the cells' mean r²SCAN spectrum of independent electrons, raised by that much, where α is 30,000 to 200,000 cm⁻¹. α first reaches 10,000 cm⁻¹ at 6.50 eV and 100,000 cm⁻¹ at 8.00 eV.", "The cells' own indices are 1.619, 1.626, 1.624, 1.656, and those cells' mean density is 2.916 g/cm³."]}, "run_times": ["melt and quench on the learned potential PET-MAD-S 1.6 (with VASP's single points, to correct its pressure), 6 runs (99 to 102 atoms): 4,370 to 7,529 s each on 4 vCPUs (AMD EPYC).", "r²SCAN+rVV10 relaxation in VASP, 6 runs (99 to 102 atoms): 259 to 425 s each on 16 vCPUs (AMD EPYC, Intel Xeon).", "r²SCAN response to a field in VASP, 4 runs (99 to 102 atoms): 606 to 972 s each on 16 vCPUs (AMD EPYC, Intel Xeon).", "r²SCAN+rVV10 force constants in VASP, 4 runs (99 to 102 atoms): 427 to 769 s each on 16 vCPUs (AMD EPYC).", "r²SCAN+rVV10 elastic constants in VASP, 6 runs (99 to 102 atoms): 474 to 1,061 s each on 16 vCPUs (AMD EPYC, Intel Xeon).", "HSE06 levels in VASP, 4 runs (99 to 102 atoms): 95 to 175 s each on 16 vCPUs (AMD EPYC).", "r²SCAN optical spectrum in VASP, 4 runs (99 to 102 atoms): 353 to 660 s each on 16 vCPUs (AMD EPYC)."]}